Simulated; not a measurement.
{"formula": "CrW2O6", "space_group": "P3", "property": "effective masses", "method": {"name": "r²SCAN+U without spin–orbit coupling or phonons, as the bare bands' conductivity masses, averaged over each edge's carriers at 300 K", "program": "The DFT code and BoltzTraP2 26.3.1"}, "notes": ["A carrier's mass is the harmonic mean over directions.", "The distance to the next band is the least at one k-point, among the states within 0.1 eV of the edge.", "A density-of-states mass is that of one band with both spins which would hold as many carriers.", "Spin–orbit coupling on its heavy atoms can change the masses markedly.", "The moments are held in their order, which a real crystal may have lost at 300 K. Another order, even of nearly the same energy, can halve or double a heavy mass.", "These masses can depend strongly on the U, and with the same U two codes differed by a quarter in one of our tests. Real carriers in such a crystal may hop as small polarons, which are left out.", "Coordinates of k are in the reciprocal axes of the conventional cell.", "The remaining notes are on the crystal's structure and ground state.", "The gap in r²SCAN+U may be too narrow, but a U on Mo or W can also open a gap in a crystal that is really a metal.", "The magnetic orders were compared without spin–orbit coupling, which is strong on W, and can change which is lowest.", "r²SCAN+U can choose the wrong magnetic order, or give one to a crystal that really has none.", "With a U, an order of the d orbitals can distort a crystal far more than it really does."], "caution": "Some of these results are doubtful; see the notes after them.", "structure": {"cell": {"a": 8.665, "c": 4.52}, "sites": [["Cr", "1a", 0, 0, 0], ["Cr", "1b", "1/3", "2/3", 0.0034], ["Cr", "1c", "2/3", "1/3", 0.4957], ["W", "3d", 0.0229, 0.3389, 0.495], ["W", "3d", 0.3546, 0.3304, 0.9927], ["O", "3d", 0.0911, 0.8641, 0.7638], ["O", "3d", 0.11, 0.551, 0.77], ["O", "3d", 0.2061, 0.7621, 0.2341], ["O", "3d", 0.2263, 0.0993, 0.2227], ["O", "3d", 0.4458, 0.2122, 0.7241], ["O", "3d", 0.5499, 0.4415, 0.2587]], "relaxed_in": "r²SCAN+U (U = 1 eV on Cr and 3 eV on W)", "starting_structure": "a calculated one from the Alexandria database"}, "values": {"electron_mass_mₑ": 4.0, "electron_masses_by_direction_mₑ": {"in the ab plane": 6.3, "along c": 2.3}, "electron_density_of_states_mass_mₑ": 5.8, "effective_density_of_conduction_states_at_300_K_per_cm3": 3.5e+20, "conduction_bottom_at": "near k = (0.66, −0.33, 0.26)", "distance_to_the_next_conduction_band_of_its_spin_eV": 0.05, "distance_to_the_conduction_bottom_of_the_other_spin_eV": 0.79, "hole_mass_mₑ": 3.3, "hole_masses_by_direction_mₑ": {"in the ab plane": 3.0, "along c": 4.0}, "hole_density_of_states_mass_mₑ": 4.5, "effective_density_of_valence_states_at_300_K_per_cm3": 2.4e+20, "valence_top_at": "near k = (0.66, −0.33, 0.26)", "distance_to_the_next_valence_band_of_its_spin_eV": 0.09, "distance_to_the_valence_top_of_the_other_spin_eV": 2.61}, "ground_state": {"method": "r²SCAN+U", "program": "dft", "energy_above_hull_meV_per_atom": 40, "magnetic_order": "ferromagnetic", "kind_of_order_is_decided_in_this_method": false}, "notes_on_the_results": {"notes": ["The remaining notes are on the crystal's structure and ground state.", "The crystal's relaxation began in space group P321 with 27 atoms in the primitive cell, and didn't keep that symmetry.", "The magnetic order is undecided, since the lowest states are too close to rank with confidence."], "on_the_method": {"known_error": "We have no test on magnets or on bands as narrow as its electrons' and holes', whose masses depend strongly on the functional and the U, and whose real carriers often hop as small polarons."}}, "run_times": {"this_property": ["r²SCAN+U single point with band energies, 7 runs (27 atoms, 162 k-points, spin-polarised): from 37 s (bands at 2 k-points) to 3.2 min (bands at 320 k-points) on 16 vCPUs (AMD EPYC), summing to 14 min.", "BoltzTraP2, band interpolation and Boltzmann transport (27 atoms, 6 bands, 594 irreducible k-points): 36 s on 4 vCPUs (AMD EPYC).", "Together these used 3.7 vCPU-hours."]}}